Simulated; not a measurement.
{"fragment": "HCOOH", "formula": "CH2O2", "face": "Rh(211)", "about": "Part of a network of reactions for the thermal atomic layer deposition of Rh on itself. The slab was cut from the crystal at rev-vdW-DF2's lattice (a = 3.811 Å), and is 8.4 Å thick, with its lowest 50% of atoms held. It has (111) terraces three atoms wide, between (100) steps. In rev-vdW-DF2's tests of this slab with Cl, CO and an adatom, a finer k-mesh than the energies' moved an energy of adsorption by up to 0.02 eV (1.3%), a wider cell (where the site was the same) by 0.006 eV (0.4%), and more held layers by 0.03 eV (1.7%), where the percentages are of those energies' mean size. The clean slab has no moment in rev-vdW-DF2, but r²SCAN+rVV10 has a magnetic state that is 2 meV an atom lower, which isn't used.", "method": "Plane-wave PAW DFT. rev-vdW-DF2 made the structures and vibrations, from starts that learned potentials proposed, and r²SCAN+rVV10, optB88-vdW and RPBE are single points on those structures. optB88-vdW is close kin to rev-vdW-DF2, so their agreement shows little, and RPBE has no dispersion, so it binds large fragments too weakly. A star marks what is adsorbed. Each fragment is alone in its cell on a clean face, where a film that grows is crowded and rough. Energies are electronic, with no zero-point energy unless they say so. The slab is Rh72, with its lowest 36 atoms held, in a cell of 1.07 nm² by 25 Å, with a dipole correction. Its k-mesh is 2×2 shifted for structures and 3×3 for energies, which are extrapolated from a Gaussian smearing of 0.2 eV. Each energy had a search for lower electronic states. rev-vdW-DF2's also tested for a magnet, and the other methods have spin only where it found one. Free molecules and solids were relaxed in rev-vdW-DF2 too, in cells and meshes of their own, and each method has one cutoff for them and the slab. Atoms count as bonded within 1.22 times the sum of their covalent radii plus 0.1 Å, and hollows of different stacking aren't told apart. Wavenumbers are with the slab held still, so by the reduced mass the stretch of a bond to one of its atoms is too low, by up to about half where that atom is much the lighter.", "search": "The learned potential PET-MAD relaxed 112 starts, which were made by docking it at random sites. It then tried 64 changes to the lowest. Another learned potential relaxed 144 more starts. DFT relaxed 5 of the proposed structures.", "known_errors": ["Against 9 binding energies of H, O and small molecules on Ru, Rh and Ir, derived from measurements, the mean absolute error was 0.33 eV (29% of the mean size) in rev-vdW-DF2, 0.49 (43%) in r²SCAN+rVV10, 0.33 (29%) in optB88-vdW and 0.29 (25%) in RPBE. In rev-vdW-DF2, all of them were too strong. RPBE's error is mostly that of NH₃ and two alkanes, which it binds too weakly or not at all. In rev-vdW-DF2, 7 differences between them of over 0.2 eV (0.61 on average) were 25% off, and 100% had the right sign. So rev-vdW-DF2 missed our pass mark (0.2 eV and 25%, with differences under 50% off and 85% right in sign). Trends between faces are barely tested. No measured case had a halogen, a precursor or a large ligand, or was on Mo or a compound.", "A random 75 early fragments were searched again, about three times as hard and from another seed. In rev-vdW-DF2 that found a state over 0.1 eV lower (3% of a mean formation energy) in 6 of them, by at most 0.8 eV. The larger ones among them had had about 50 to 65 starts on PET-MAD, where later ones have 112."], "first_starts_that_became_something_else_on_PET-MAD": {"COOH* + H*": 7}, "adsorption_energy_eV": {"reaction": "HCOOH(g) → HCOOH*", "rev-vdW-DF2": -1.0, "r²SCAN+rVV10": -1.19, "optB88-vdW": -1.03, "RPBE": -0.38, "range": "0.81 eV, 90% of their mean size (0.19 eV without RPBE)", "signs": "agree"}, "formation_energy_eV": {"reaction": "2 H2O(g) + CH4(g) → HCOOH* + 3 H2(g)", "rev-vdW-DF2": 0.97, "r²SCAN+rVV10": 1.06, "optB88-vdW": 0.88, "RPBE": 1.75, "range": "0.87 eV, 75% of their mean size (0.18 eV without RPBE)", "signs": "agree"}, "desorption": {"about": "Whole, by detailed balance with an ideal gas, assuming that every collision sticks with no barrier, on 15 sites a nm². It may react sooner. The adsorbate's atoms vibrate harmonically on a rigid slab, with imaginary modes and those under 50 cm⁻¹ raised to that, which understates the entropy of what is loosely bound.", "°C": [200, 300, 400], "rev-vdW-DF2_zero_point_change_on_adsorbing_eV": 0.01, "free_energy_of_adsorption_at_10_Pa_eV": {"rev-vdW-DF2": [0.18, 0.42, 0.66], "r²SCAN+rVV10": [-0.01, 0.23, 0.46], "optB88-vdW": [0.15, 0.39, 0.63], "RPBE": [0.8, 1.04, 1.28]}, "log10_rate_constant_per_s": {"rev-vdW-DF2": [6.0, 7.8, 8.9], "r²SCAN+rVV10": [3.9, 6.0, 7.5], "optB88-vdW": [5.7, 7.5, 8.7], "RPBE": [12.6, 13.2, 13.6], "range": [8.7, 7.2, 6.1], "range_without_RPBE": [2.1, 1.8, 1.4]}}, "in_rev-vdW-DF2": {"bonded": "O to 1 Rh", "bonds_to_the_slab_Å": {"O1–Rh(s)": [2.13]}, "own_bonds_Å": {"O1–C2": 1.24, "C2–H3": 1.1, "C2–O4": 1.31, "O4–H5": 1.02}, "bader_charge_e": -0.01, "bader_charges_e": {"O1": -1.11, "C2": 1.56, "H3": 0.1, "O4": -1.11, "H5": 0.54}, "work_function_eV": {"clean": 5.15, "with_it": 4.58}, "d_band_centre_of_the_bonded_atoms_when_clean_eV": -1.59, "largest_move_of_a_slab_atom_Å": 0.06, "wavenumbers_cm-1": "34 60 63 133 256 273 652 722 974 1130 1295 1347 1594 2851 3014", "poses_and_their_eV_above_it_on_the_structures_mesh": [["O to 1 Rh", 0.0], ["O to 2 Rh; C to 1 Rh", 0.12], ["O to 1 Rh; C to 1 Rh", 0.14]], "structure_Å": "O1 0.00 0.00 2.15; C2 0.71 0.85 2.69; H3 0.77 0.91 3.79; O4 1.46 1.75 2.11; H5 1.39 1.69 1.09; Rh(s) -0.21 -0.23 0.05"}, "run_times": ["a search for a fragment's poses with the learned potential PET-MAD (77 atoms): 394 s on 16 vCPUs (AMD EPYC).", "relaxations with a learned potential, and not DFT (77 atoms): 19 s on one shared H100.", "rev-vdW-DF2 relaxation of a slab, 6 runs (72 to 77 atoms): 34 to 399 s each on 16 vCPUs (AMD EPYC, Intel Xeon).", "rev-vdW-DF2 single point on a slab, with a search for lower electronic states, 3 runs (72 to 77 atoms): 25 to 418 s each on 16 vCPUs (AMD EPYC).", "r²SCAN+rVV10 single point on a slab, with a search for lower electronic states, 2 runs (72 to 77 atoms): 122 to 224 s each on 16 vCPUs (AMD EPYC).", "optB88-vdW single point on a slab, with a search for lower electronic states, 2 runs (72 to 77 atoms): 38 to 169 s each on 16 vCPUs (AMD EPYC, Intel Xeon).", "RPBE single point on a slab, with a search for lower electronic states, 2 runs (72 to 77 atoms): 29 to 46 s each on 16 vCPUs (AMD EPYC, Intel Xeon).", "rev-vdW-DF2 force constants of an adsorbate by finite differences in the DFT code (77 atoms): 505 s on 16 vCPUs (AMD EPYC)."]}